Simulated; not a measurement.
{"formula": "Ag2AuSn", "space_group": "I-4m2", "property": "plasma frequency and Fermi velocity", "method": {"name": "r²SCAN", "program": "The DFT code and BoltzTraP2 26.3.1", "known_error": "In our tests on 28 metals, its plasma frequencies missed the measured ones by 13% in the median and were mostly too high, most of all in the magnets Fe and FeSn, at 1.7 and 2.6 times the measured."}, "notes": ["BoltzTraP2 interpolated the bands from 625 irreducible k-points. The sums over the Fermi surface are at 300 K, without spin–orbit coupling. The plasma frequency is Drude's, unscreened. All electrons are taken to have one mean free path λ, which isn't calculated. Correlations that make electrons heavier are left out."], "values": {"plasma_frequency_eV": 6.18, "rms_fermi_velocity_1e5_m_per_s": 11.8, "resistivity_times_mean_free_path_1e-16_ohm_m2": 15.5, "lowest_plasma_frequency_eV": 5.66, "highest_plasma_frequency_eV": 6.43, "resistivity_times_mean_free_path_along_best_axis_1e-16_ohm_m2": 14.6, "resistivity_times_mean_free_path_along_worst_axis_1e-16_ohm_m2": 18.0}, "structure": {"cell": {"a": 4.37, "c": 7.936}, "sites": [["Ag", "2a", 0, 0, 0], ["Ag", "2c", 0, 0.5, 0.25], ["Au", "2b", 0, 0, 0.5], ["Sn", "2d", 0, 0.5, 0.75]], "relaxed_in": "r²SCAN", "starting_structure": "a calculated one from the Alexandria database"}, "ground_state": {"method": "r²SCAN", "program": "dft", "energy_above_hull_meV_per_atom": 57, "magnetic_order": "none"}, "notes_on_the_results": {"notes": ["The plasma frequency is 6.43 eV in the ab plane and 5.66 along c, with a root mean square of 6.18. On their own k-mesh, these sums have 0.20 states per eV and atom at the Fermi level.", "The resistivity times λ is 14.6 × 10⁻¹⁶ Ω m² in the ab plane and 18.0 along c, with a harmonic mean of 15.5."]}, "run_times": {"this_property": ["r²SCAN single point with band energies, 5 runs (4 atoms, 600 k-points): from 13 s (bands at 100 k-points) to 30 s (bands at 625 k-points) on 4 vCPUs (AMD EPYC), summing to 1.9 min.", "BoltzTraP2, band interpolation and Boltzmann transport, 3 runs (4 atoms, 4 bands): from 9 s (100 irreducible k-points) to 13 s (625 irreducible k-points) on 4 vCPUs (AMD EPYC), summing to 32 s.", "Together these used 9.5 vCPU-minutes."]}}